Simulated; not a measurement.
{"formula": "Zr6RuZn5", "space_group": "Cmmm", "property": "Bader charges", "method": {"name": "r²SCAN, with Bader's analysis of the density", "program": "our DFT code", "known_error": "In our tests on over 100 crystals, our DFT code's and VASP's mean charges of an element differed by 0.01 e in the median, and by about 0.3 e at most, in perchlorates, where our DFT code's match a calculation with all the electrons."}, "notes": ["Sites are numbered by element in the order of the structure's list, and are given only where an element's atoms differ by 0.05 e or more.", "A Bader charge is not an oxidation state: in a salt it's usually smaller, and in an alloy it also counts how the atoms share the space.", "Our own script averages the atoms' charges, and gives any maximum of the density on a bond between two like atoms of a non-metal or metalloid to those atoms.", "Electrons between the atoms, as in an electride, count as an atom's unless the density has a maximum there."], "structure": {"cell": {"a": 4.681, "b": 14.036, "c": 6.642}, "sites": [["Zr", "4k", 0, 0, 0.2486], ["Zr", "8n", 0, 0.3357, 0.2472], ["Ru", "2b", 0.5, 0, 0], ["Zn", "2c", 0.5, 0, 0.5], ["Zn", "4i", 0, 0.1663, 0], ["Zn", "4j", 0, 0.1704, 0.5]], "relaxed_in": "r²SCAN", "starting_structure": "a calculated one from the Alexandria database"}, "values": {"mean_charges_e": {"Zr": 1.23, "Ru": -2.0, "Zn": -1.07}, "charges_of_unlike_sites_e": {"Zr1": 1.27, "Zr2": 1.21, "Zn1": -1.07, "Zn2": -1.0, "Zn3": -1.15}, "mean_basin_volumes_Å3": {"Zr": 16.0, "Ru": 24.9, "Zn": 19.5}}, "ground_state": {"method": "r²SCAN", "program": "our DFT code", "energy_above_hull_meV_per_atom": 22, "magnetic_order": "none"}, "run_times": {"this_property": ["Our DFT code, r²SCAN single point with Bader charges (12 atoms, 432 k-points): 16 s on 16 vCPUs (AMD EPYC)."]}}